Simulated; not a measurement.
{"formula": "Ta5Al3C", "space_group": "P6_3/mcm", "property": "surface energy and work function", "of": {"face": "(1 0 -1 1)", "terminations": ["half a plane of TaAl, with TaAl at 0.36 Å and TaAl at 0.73 Å beneath it as cut", "half a plane of TaAl, with Ta2C at 0.68 Å beneath it as cut"]}, "method": {"name": "r²SCAN on a slab", "program": "dft", "known_error": "In our r²SCAN tests, work functions were 0.2 eV too low on average and up to 0.7 (37 faces of 16 crystals), and five elements' mean surface energies within 21% of measurement; compounds' are untested."}, "notes": ["The surface stress is rough: in our test on one face of a metal, it went from 0.8 to 1.9 N/m with the mesh and the thickness.", "The cut leaves half of one plane on each side, and a face that ends in a whole plane can have very different values.", "The cut breaks 27.1 Ta–Ta (2.66 to 3.33 Å), 26.3 Ta–Al (2.70 to 2.99 Å), 4.5 Al–Al (3.01 Å) and 4.5 Ta–C (2.24 Å) bonds per nm², for the two new faces together.", "The slab's two sides differ, so its energy and stress are their means, and any pair of numbers is in the order of the terminations.", "The slab is bare and stoichiometric. A learned potential (PET-OMat) chose its cut and starting positions, from which r²SCAN relaxed it, with its middle held. A reconstruction may have been missed, and no other thickness was tried.", "The values leave out spin–orbit coupling."], "structure": {"cell": {"a": 7.762, "c": 5.315}, "sites": [["Ta", "4d", "1/3", "2/3", 0], ["Ta", "6g", 0.2323, 0, 0.25], ["Al", "6g", 0.5914, 0, 0.25], ["C", "2b", 0, 0, 0]], "relaxed_in": "r²SCAN", "starting_structure": "a calculated one from the Materials Project", "slab": {"atoms": 108, "thickness_A": 12.5, "surface_cell": {"a": 7.76, "b": 17.14, "gamma": 90.0}}}, "values": {"mean_surface_energy_J_per_m2": 2.71, "work_function_eV": [4.21, 4.09], "mean_tensile_surface_stress_averaged_over_directions_N_per_m": 2.4, "outer_atoms_move_out_from_slab_middle_A": [{"Al": -0.08, "Ta": -0.06}, {"Al": -0.1, "Ta": -0.11}]}, "ground_state": {"method": "r²SCAN", "program": "dft", "energy_above_hull_meV_per_atom": 42, "magnetic_order": "none"}, "notes_on_the_results": {"notes": ["Another cut of this face gives 2.67 J/m², as the mean of its two sides.", "Another cut of this face gives 2.71 J/m²."]}, "run_times": {"this_property": ["The learned potential PET-OMat, first guess at the structure, which DFT may not use (18 atoms): 11 s on 4 vCPUs (AMD EPYC).", "The learned potential PET-OMat, screening and relaxations of candidate slabs, 3 runs (at most 112 atoms): from 62 s (1 face) to 3.8 min (12 faces) on 16 vCPUs, summing to 6.7 min.", "r²SCAN relaxation in a fixed cell, 2 runs (cell with vacuum): 15 s (36 atoms, 35 k-points, 4 steps) and 3.5 min (54 atoms, 20 k-points, 13 steps) on 16 vCPUs (AMD EPYC).", "r²SCAN single point, 2 runs (cell with vacuum): 3 s (36 atoms, 77 k-points) and 6 s (54 atoms, 42 k-points) on one H100 GPU.", "r²SCAN single point (18 atoms, 770 k-points): 2.5 min on 4 vCPUs (Intel Xeon Platinum 8375C).", "r²SCAN single point (18 atoms, 672 k-points): 41 s on 16 vCPUs (Intel Xeon).", "r²SCAN relaxation in a fixed cell, 4 runs (cell with vacuum): from 22 s (36 atoms, 25 k-points, 6 steps) to 9.1 min (108 atoms, 15 k-points, 12 steps) on 16 vCPUs (Intel Xeon), summing to 22 min.", "r²SCAN single point, 7 runs: from 10 s (18 atoms, 637 k-points) to 6.3 min (108 atoms, 28 k-points, cell with vacuum) on 16 vCPUs (Intel Xeon), summing to 15 min.", "Together these used 13 vCPU-hours and 9 s of an H100.", "These runs were for 6 cuts of its faces together."]}}